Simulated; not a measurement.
{"formula": "SrAuScSe3", "space_group": "C2/m", "property": "electric field gradients and quadrupole couplings", "method": {"name": "r²SCAN", "program": "dft", "known_error": "These runs use's own PAW data, which differ from the ground state's."}, "notes": ["The gradients are for atoms at rest. Vzz is the tensor's principal value of largest size. A coupling is the size of eQVzz/h, for the isotope's tabulated quadrupole moment Q (Stone, IAEA, INDC(NDS)-0833, 2021). A site's number counts its element's sites in the structure's order.", "Spin–orbit coupling is left out, which can move the gradients at and beside Au. In our tests it moved some heavy elements' by next to nothing, and Bi's in Bi₂Se₃ by over half."], "caution": "The crystal's structure or ground state is in some doubt; see the notes after the results.", "structure": {"cell": {"a": 17.964, "b": 3.979, "c": 8.337, "beta": 100.32}, "sites": [["Sr", "4i", 0.1292, 0, 0.5811], ["Au", "4i", 0.4537, 0, 0.7863], ["Sc", "4i", 0.1663, 0, 0.0918], ["Se", "2a", 0, 0, 0], ["Se", "2d", 0, 0.5, 0.5], ["Se", "4i", 0.3116, 0, 0.6741], ["Se", "4i", 0.3232, 0, 0.1256]], "relaxed_in": "r²SCAN", "starting_structure": "a calculated one from the Open Quantum Materials Database"}, "values": {"sites": {"Sr": {"Vzz_1e21_V_per_m2": 2.78, "asymmetry": 0.02, "isotope": "87Sr", "quadrupole_coupling_size_MHz": 20.5, "highest_NQR_line_MHz": 3.41}, "Au": {"Vzz_1e21_V_per_m2": 11.2, "asymmetry": 0.31, "Vzz_axis": "along b", "isotope": "197Au", "quadrupole_coupling_size_MHz": 148, "highest_NQR_line_MHz": 75.0}, "Sc": {"Vzz_1e21_V_per_m2": 1.56, "asymmetry": 0.29, "isotope": "45Sc", "quadrupole_coupling_size_MHz": 8.28, "highest_NQR_line_MHz": 1.76}, "Se1": {"Vzz_1e21_V_per_m2": -21.4, "asymmetry": 0.21}, "Se2": {"Vzz_1e21_V_per_m2": 29.8, "asymmetry": 0.07}, "Se3": {"Vzz_1e21_V_per_m2": 17.2, "asymmetry": 0.23}, "Se4": {"Vzz_1e21_V_per_m2": -1.83, "asymmetry": 0.01}}}, "ground_state": {"method": "r²SCAN", "program": "dft", "energy_above_hull_meV_per_atom": 119, "magnetic_order": "none"}, "notes_on_the_results": {"notes": ["By Löwdin's projections in the DFT code, Au's d orbitals hold 9.75 electrons, and dxy + dx²−y² − (dxz + dyz)/2 − dz² is −0.01, with z along the axis of Vzz. These counts move charge from anions to cations, so they compare only between sites with like neighbours, and to about 0.03 electron. A positive imbalance makes Vzz more positive, but uneven p orbitals, which aren't counted, often outweigh it.", "The gradient at Au is less sure than the known error says. Those of linear gold(I) were 11 to 38% too small, and those of square-planar gold(III) up to 1.9 mm/s off, most of all where the measured one is near zero.", "The remaining notes are on the crystal's structure and ground state.", "In r²SCAN, a gap as narrow as this crystal's is often half the real one, or less."]}, "run_times": {"this_property": ["r²SCAN single point with electric field gradients (12 atoms, 756 k-points): 63 s on 16 vCPUs (Intel Xeon).", "r²SCAN single point with electric field gradients on a coarser k-mesh as a check (12 atoms, 360 k-points): 2.2 min on 4 vCPUs (Intel Xeon).", "r²SCAN single point (12 atoms, 360 k-points): 36 s on 16 vCPUs (Intel Xeon).", "Together these used 35 vCPU-minutes."]}}